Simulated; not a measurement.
{"reaction": "ZrBr(NMe2)3 → ZrBr(NMe2)2 + NMe2", "what": "Loss of NMe2 from bromotris(dimethylamido)zirconium as a radical, in the gas", "ligands": {"NMe2": "dimethylamido"}, "about": "Each species is calculated as one uncharged molecule in vacuum, in its lowest form found, whatever its form in a real solid, liquid or vapour. Molecules are chosen to fill series, and some have never been made.", "series": ["Loss of NMe2 from MBr(NMe2)3 as a radical, in the gas", "Loss of X from ZrBrX3 as a radical, in the gas", "Loss of NMe2 from Zr(NMe2)3Z as a radical, in the gas"], "method": {"program": "The DFT code, in Gaussian basis sets, with all electrons and scalar relativity (X2C).", "structures": "Shapes, conformers and spins were searched with the learned potential OrbMol-v2. The lowest few of each spin were then relaxed in PBE0-D3(BJ), which also gave the harmonic vibrations. That used x2c-TZVPPall on C and H, and the energies' basis on other atoms.", "energies": "Single points on those structures, each with a search for lower electronic states, in x2c-TZVPPall (quadruple zeta from K on) with added diffuse functions, and with no counterpoise correction. Open shells are unrestricted, and so is a singlet where that lowers it. Each species has the spin that is lowest in ωB97M-V, which is the main method. ωB97M(2) is a double hybrid. Its second-order term can fail badly for a partly filled d shell, above all in the first row.", "CCSD(T)": "On restricted Hartree–Fock orbitals, in x2c-TZVPPall, plus MP2's change on going to x2c-QZVPPall with added diffuse functions. Hf to Hg instead have cc-pwCVTZ-PP and cc-pwCVQZ-PP, with core potentials. The valence is correlated, with any shells just under it, and the rest is frozen. It isn't extrapolated to a complete basis.", "thermal_terms": "An ideal gas at 1 bar, of rigid rotors with PBE0-D3(BJ)'s unscaled harmonic vibrations. The entropy of modes under about 100 cm⁻¹ is damped by Grimme's formula. Only one conformer counts, so entropies and free energies of floppy molecules are rough. All the methods share these terms, and the spin–orbit shift.", "charges_and_bond_orders": "Intrinsic charges and spin populations come from the DFT code's own form of intrinsic atomic orbitals, and bond orders are Wiberg–Mayer indices in similar orbitals.", "spin_orbit_coupling": "Its shift is that of self-consistent two-component PBE0, in a triple-zeta basis with spin–orbit core potentials on heavy atoms. A light degenerate radical has its first-order lowering instead, and a free F, Cl or Br atom has its hydride's shift plus that lowering (an atom's from the DFT code's built-in PBE atom)."}, "check_against_measurements": "This reaction counts as unchecked, as the check had too few cases like it. On 30 measured transition metals' bond enthalpies (nearly all to F, Cl or methyl, and none of them to Zr or Hf), ωB97M-V is off by a mean of 18 kJ/mol (4.8%), and passes the marks that were set beforehand.", "check_of_the_search": "Of 139 random reactions that were searched again, with 2.5 times the effort and other random starts, 0 of 263 species and 2 of 32 saddles came out over 4 kJ/mol lower. The largest fall in a barrier was 41 kJ/mol (13%). The reaction enthalpies moved by a mean of 0.1 kJ/mol (0.04%). That leaves out 1 whose repeat hadn't ended.", "products_less_reactants": {"enthalpy_at_298_K_kJ_per_mol": {"ωB97M-V": 378.3, "PBE0-D3(BJ)": 363.7, "r²SCAN-D4": 355.3, "ωB97M(2)": 384.9, "CCSD(T)": 385.3}, "agreement": "The 5 values agree on its sign. They span 30 kJ/mol, or 8% of ωB97M-V's.", "its_parts_kJ_per_mol": {"ωB97M-V electronic energy": 388.2, "spin–orbit shift": -0.1, "PBE0-D3(BJ) zero-point energy": -11.6, "heating to 298 K": 1.8}, "PBE0-D3(BJ)_entropy_at_298_K_J_per_mol_K": 199, "ωB97M-V_Gibbs_energy_at_1_bar_kJ_per_mol": {"298 K": 319, "500 K": 278, "700 K": 237}, "D3(BJ)_dispersion's_part_of_PBE0's_value_kJ_per_mol": 21.2}, "the_broken_bond_in_PBE0-D3(BJ)": {"ligand": "NMe2", "distances_Å": {"Zr–N": 2.019}, "bond_order": 1.04, "relaxed_force_constant_N_per_m": 307, "ligand's_intrinsic_charge_e": -0.27, "ligand's_Bader_charge_e": -0.54, "electronic_energy_to_part_the_unrelaxed_fragments_kJ_per_mol": 403, "their_relaxation_afterwards_kJ_per_mol": {"the rest": -28, "the ligand": -2}}, "ceilings_on_the_rate": {"method": "A rough ceiling, as no path was searched: the equilibrium constant, times the rate at which the two products would rejoin if every collision of hard spheres 5 Å across did so, and at most kT/h. A barrier to rejoining, a change of spin or the need to line up makes the real rate lower, perhaps by powers of ten. It's the forward rate alone, in the high-pressure limit, so a small molecule at a reactor's pressure can be far slower, and a surface far faster. The rates aren't checked against measurements, and an error of 10 kJ/mol changes one 8-fold at 300 °C. The methods share their entropies, whose error can be tenfold too, and isn't in the spread.", "200 °C": {"log10_of_the_rate_per_s": {"ωB97M-V": -21.5, "PBE0-D3(BJ)": -19.9, "r²SCAN-D4": -18.9, "ωB97M(2)": -22.2, "CCSD(T)": -22.2}, "spread_across_methods_in_powers_of_ten": 3.3, "in_ωB97M-V": {"set_by": "the products' parting", "ΔH_kJ_per_mol": 377, "log10_of_the_prefactor_of_exp(−ΔH/RT)_per_s": 20.1}}, "300 °C": {"log10_of_the_rate_per_s": {"ωB97M-V": -14.2, "PBE0-D3(BJ)": -12.9, "r²SCAN-D4": -12.1, "ωB97M(2)": -14.8, "CCSD(T)": -14.8}, "spread_across_methods_in_powers_of_ten": 2.7, "in_ωB97M-V": {"set_by": "the products' parting", "ΔH_kJ_per_mol": 375, "log10_of_the_prefactor_of_exp(−ΔH/RT)_per_s": 20.0}}, "400 °C": {"log10_of_the_rate_per_s": {"ωB97M-V": -9.1, "PBE0-D3(BJ)": -8.0, "r²SCAN-D4": -7.3, "ωB97M(2)": -9.6, "CCSD(T)": -9.6}, "spread_across_methods_in_powers_of_ten": 2.3, "in_ωB97M-V": {"set_by": "the products' parting", "ΔH_kJ_per_mol": 374, "log10_of_the_prefactor_of_exp(−ΔH/RT)_per_s": 19.9}}}, "species": [{"species": "ZrBr(NMe2)3", "name": "bromotris(dimethylamido)zirconium", "formula": "C6H18BrN3Zr", "spin": "singlet", "starts_relaxed": {"by the learned potential": 32, "by DFT, until clearly higher": 1}, "in_PBE0-D3(BJ)": {"bonds_to_the_centre": [{"ligand": "Br", "count": 1, "distances_Å": {"Zr–Br": 2.574}, "bond_order": 0.79, "relaxed_force_constant_N_per_m": 151, "ligand's_intrinsic_charge_e": -0.49}, {"ligand": "NMe2", "count": 3, "distances_Å": {"Zr–N": 2.019}, "bond_order": 1.04, "relaxed_force_constant_N_per_m": 307, "ligand's_intrinsic_charge_e": -0.27}], "angles_degrees": {"Br–Zr–N": [110, 111], "N–Zr–N": [108]}, "centre's_charge_e": {"intrinsic": 1.29, "Bader": 2.33}, "dipole_moment_D": 3.58, "highest_filled_level_eV": -6.46, "orbital_gap_eV": 6.06, "zero_point_energy_kJ_per_mol": 643.2, "entropy_at_298_K_J_per_mol_K": 564, "strongest_harmonic_infrared_bands_[cm⁻¹,km/mol]": [[978, 351], [1294, 154], [2977, 492], [3020, 193], [3045, 161]], "atoms_Å": "Zr 0.000 0.000 0.000; Br -1.655 0.951 -1.727; C 0.494 -3.148 0.067; N -0.314 -1.976 0.267; C -1.668 -2.281 0.671; H 0.580 -3.740 0.988; H 1.502 -2.868 -0.243; H 0.071 -3.806 -0.705; H -2.189 -2.896 -0.074; H -1.698 -2.813 1.631; H -2.258 -1.363 0.791; C -0.065 2.362 1.690; N -0.226 0.929 1.778; C -0.590 0.480 3.094; H -0.986 2.896 1.959; H 0.741 2.723 2.343; H 0.188 2.667 0.666; H -0.708 -0.605 3.108; H -1.535 0.930 3.430; H 0.177 0.743 3.835; C 3.031 0.979 -0.089; N 1.903 0.264 -0.621; C 2.161 -0.328 -1.913; H 3.897 0.318 0.050; H 3.346 1.792 -0.757; H 2.784 1.413 0.881; H 2.433 0.427 -2.663; H 2.970 -1.070 -1.869; H 1.270 -0.844 -2.295"}}, {"species": "ZrBr(NMe2)2", "name": "bromobis(dimethylamido)zirconium", "formula": "C4H12BrN2Zr", "spin": "doublet", "⟨S²⟩_in_ωB97M-V": 0.752, "starts_relaxed": {"by the learned potential": 32, "by DFT, until clearly higher": 1}, "in_PBE0-D3(BJ)": {"bonds_to_the_centre": [{"ligand": "Br", "count": 1, "distances_Å": {"Zr–Br": 2.544}, "bond_order": 0.9, "relaxed_force_constant_N_per_m": 159, "ligand's_intrinsic_charge_e": -0.45}, {"ligand": "NMe2", "count": 2, "distances_Å": {"Zr–N": 2.012}, "bond_order": 1.08, "relaxed_force_constant_N_per_m": 311, "ligand's_intrinsic_charge_e": -0.26}], "angles_degrees": {"Br–Zr–N": [120], "N–Zr–N": [120]}, "centre's_charge_e": {"intrinsic": 0.97, "Bader": 1.8}, "centre's_intrinsic_spin_population": 1.08, "dipole_moment_D": 3.6, "highest_filled_level_eV": -4.53, "orbital_gap_eV": 3.27, "zero_point_energy_kJ_per_mol": 428.8, "entropy_at_298_K_J_per_mol_K": 484, "strongest_harmonic_infrared_bands_[cm⁻¹,km/mol]": [[560, 77], [978, 215], [1293, 90], [2986, 366], [3030, 112]], "atoms_Å": "Zr 0.000 0.000 0.000; Br -2.130 -0.796 1.141; C 0.413 2.276 1.864; N 0.971 1.616 0.704; C 2.170 2.254 0.230; H 1.120 2.276 2.705; H 0.149 3.319 1.645; H -0.498 1.772 2.203; H 2.572 1.738 -0.645; H 1.983 3.296 -0.059; H 2.954 2.258 0.999; C -0.041 -2.138 -2.061; N 0.708 -0.988 -1.603; C 1.879 -0.739 -2.402; H -0.924 -2.305 -1.436; H -0.389 -2.005 -3.094; H 0.565 -3.053 -2.024; H 1.617 -0.547 -3.451; H 2.429 0.131 -2.036; H 2.567 -1.595 -2.383"}}, {"species": "NMe2", "name": "dimethylaminyl radical", "formula": "C2H6N", "smiles": "C[N]C", "spin": "doublet", "⟨S²⟩_in_ωB97M-V": 0.754}], "run_times": ["search over shapes, conformers and spins, with the learned potential OrbMol-v2, 3 runs (9 to 29 atoms): 11 to 242 s each on 4 vCPUs (AMD EPYC).", "PBE0-D3(BJ) relaxations and vibrations, in the DFT code (29 atoms): 513 s on 16 vCPUs (AMD EPYC).", "single points in four functionals, with PBE0's charges and bond orders, in the DFT code (29 atoms): 246 s on 16 vCPUs (AMD EPYC).", "PBE0-D3(BJ) relaxations and vibrations, in the DFT code (20 atoms): 716 s on 8 vCPUs (AMD EPYC).", "single points in four functionals, with PBE0's charges and bond orders, in the DFT code (20 atoms): 372 s on 8 vCPUs (AMD EPYC).", "PBE0-D3(BJ) relaxations and vibrations, in the DFT code (9 atoms): 16 s on 4 vCPUs (AMD EPYC).", "single points in four functionals, with PBE0's charges and bond orders, in the DFT code (9 atoms): 31 s on 4 vCPUs (AMD EPYC).", "PBE0 single points without and with spin–orbit coupling, in the DFT code, 2 runs (20 to 29 atoms): 57 to 202 s each on 8 vCPUs (AMD EPYC).", "CCSD(T) in a triple-zeta basis, and MP2 in a quadruple-zeta one, in the DFT code, 2 runs (20 to 29 atoms): 65 to 69 s each on one H200.", "PBE0 single points without and with spin–orbit coupling, in the DFT code (9 atoms): 23 s on 4 vCPUs (AMD EPYC).", "CCSD(T) in a triple-zeta basis, and MP2 in a quadruple-zeta one, in the DFT code (9 atoms): 28 s on 8 vCPUs (AMD EPYC).", "PBE0-D3(BJ) single points of the two unrelaxed fragments, in the DFT code (20 atoms): 50 s on 8 vCPUs (AMD EPYC)."]}